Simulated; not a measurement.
{"title": "A matched pair for the selective deposition of W: WOCl₄, with SiMe₃(NMe₂) as the inhibitor, on W(110) and on Al₂O₃", "precursor": "WOCl₄ [tetrachlorooxotungsten]", "inhibitor": "SiMe₃(NMe₂) [(dimethylamino)trimethylsilane]", "co-reactant": "H₂ [hydrogen]", "method": "Plane-wave PAW DFT, on periodic slabs. Learned potentials quenched any glass and proposed the poses and paths, and r²SCAN+rVV10 refined the lowest, so it gives the structures, bond lengths and charges. The other functionals' energies are single points on those structures, with hybrids only where the slab has a gap. A lower pose or path may exist, and only a few sorts of first reaction were searched. On a layer those were up to three sorts at what is left of the surface, and one attack on the inhibitor.", "known_errors": "Such calculations failed our test of whether they predict a measured selectivity. A kinetic rule, which we fixed beforehand, turned their energies into a call of growth on one surface, on the other, or with no selectivity. It was right for 22 of 50 published cases (44%), where always saying “no selectivity” is right for 25. Of the 25 selective cases it got 6 and had 3 backwards, and it called 9 of the other 25 selective. Where all the functionals agreed it was right for 19 of 38. On 24 further cases it got 11, as does that same guess. This tests the slabs, the energies and that rule together, and says nothing of any one energy's accuracy. The simpler comparisons of rates that are given here weren't tested themselves, and neither they nor the methods' agreement should be read as a forecast of whether or where a film grows. Each surface is one small, ideal patch, which is taken to stay as it is. A rate is that of the most reactive site that was found, however scarce, so a face with few such sites can seem as reactive as one with many. Steps, grain boundaries, dirt, later reactions, the precursor's decomposition in the gas and the growth of nuclei are left out, so a ratio of first steps' rates isn't a film's selectivity. This method's transition states missed our check against measurements: r²SCAN+rVV10 put 18 of 19, mostly of small molecules on silicon and metals, lower against the gas than experiments do, and was off by 0.38 eV on average (76% of their mean size, or 3.7 decades in a rate at 250 °C), and rev-vdW-DF2 by 0.30 eV (59%). A second check judged r²SCAN+rVV10's mean errors by pass marks that we fixed beforehand. Its measurements are mostly of small molecules, and its desorptions mostly of weakly bound ones, near 200 K. The 55 free-energy barriers to desorption from metals were 22% off, mostly too high, which passes, but is no better than guessing one value for all (rev-vdW-DF2 was 30% off, mostly too low, and misses). Without Au and Ag r²SCAN+rVV10's error is 32%, which would miss. The 31 on bare oxides and graphite were 18% off, which passes (rev-vdW-DF2 was 29% off, and misses). The 20 prefactors of desorption were 1.5 decades off, mostly too high, which only just passes, but is no better than guessing one value for all. The 16 free-energy barriers to a first reaction on metals were 26% off, mostly too low, which misses (rev-vdW-DF2 was 26% off, mostly too low, and misses). The 14 free-energy barriers to a layer's decomposition on metals were 51% off, mostly too high, which misses, and is no better than guessing one value for all (rev-vdW-DF2 was 50% off, and misses). The worst was four times too high, in a perfect layer that left its fragments no free site, and 3 more layers gave no value. The 10 chances that a precursor reacts at a collision were 4.2 decades off, too high in 8, which misses, and is no better than guessing one value for all (rev-vdW-DF2 was 4.0 decades off, too high in 8, and misses). About half of those references are our estimates from the dose that saturates a face, whereas the calculation is for its best site. The 12 chances that H₂ or CH₄ reacts at a collision with a metal were 1.6 decades off, too high in 12, which passes (rev-vdW-DF2 was 1.0 decades off, too high in 10, and passes). The 43 full layers' densities were 27% off, which misses. On metals the outcome was right for 42 of 43 molecules that react on heating, and 18 of 27 that leave whole, which misses. Another 5 of its slowest cases hadn't ended. No rate was checked for a precursor of Mo, Ru or Hf, on a native oxide, or for any precursor on a layer. The Al₂O₃ slab isn't in its lowest form. The values here count from the slab as it was prepared, unless they say otherwise.", "definitions": "Energies are electronic ones, in eV, with no zero-point term. A binding energy, a top and a reaction energy count from the surface and the molecule apart, and are negative where they lie lower. A reaction's top is its highest saddle, or what stands in for one, and its products may lie higher still. Its barrier is that top above the whole molecule's bound state, as it's given. No barrier was searched between that state and the gas or a path's start, so the desorption barrier is taken as the binding's size. A reaction's values are those of the site where its path was followed, and its product may lie lower at another. A table of the fastest reaction's rates takes each method's own fastest at each temperature. But on a layer each reaction's way in from the gas was followed too, and gives the top where it's the harder step. A layer's loss counts from the intact layer, with any co-reactant apart. It's that of one of the better-held molecules, so a weaker one may go sooner, and the last ones later. A method that has no value for it is given r²SCAN+rVV10's in the fates. Those and the uptakes are a freshly dosed layer's, before any co-reactant. A star marks what is bound to the surface, and ·H a molecule or ligand that has taken up a hydrogen.", "rates": {"about": "Rates are by transition-state theory, from each named method's energies on r²SCAN+rVV10's structures, with a value for each temperature. The spread is the range of the methods' logarithms. rev-vdW-DF2 and optB88-vdW are close kin, so their agreement shows little. Gases are ideal, with their translation, rigid rotation, symmetry number and spin. Calculated vibrations are r²SCAN+rVV10's harmonic ones, of the whole molecule and of the surface's light atoms that it engages. A small imaginary one counts as real, and any under 50 cm⁻¹ is raised to that. Vibrations from the clean face are r²SCAN+rVV10's harmonic ones for the same sort of state without the inhibitor, so they leave out any entropy that crowding takes. Estimated vibrations come from a rule of ours, which turns a gas's rigid motions into soft vibrations and is fitted to calculated ones, so their prefactors are only typical ones. On 919 calculated states, most of them outside that fit, it misses the free energy's thermal part by 12% on average (about 13-fold in a rate at 280 °C), and by far more with bulky ligands, so it's shifted to match a like calculated state where there is one. Every site is taken to cover 0.2 nm², to match the calculated one, to ignore its neighbours and to trap each molecule that strikes it while it's empty. Desorption follows from that by detailed balance. “At once” marks a constant over kT/h, about 10¹³ s⁻¹, where this theory fails and no spread is given. A reaction's rate is how fast an unreacted site is converted for good, if that were its only reaction. A product can fall back until its by-product leaves, or until a further step uses it up, which is assumed to take a second. Only the time that a site spends unreacted is counted, so a rate can exceed that step's. A reaction with no barrier, whose product lies below the bound molecule, is taken straight from the gas, with no wait as that molecule, so its rate is an upper limit. A layer's group that leaves as a molecule counts as lost only once it's in the gas. An H atom that splits off an arriving molecule on a metal is assumed not to return. The rate includes the wait for a molecule, so it can't exceed the collisions, and methods that all reach that limit may still differ on the barrier. Tunnelling, other conformers and a weakly bound molecule's free gliding are left out, so the spread isn't the whole error. These are single steps on an ideal face, and not rates of growth.", "celsius": [250, 400, 550], "pressures_Pa": {"precursor": 10, "inhibitor": 100, "co-reactant": 100}}, "surfaces": {"W(110)": {"is": "bare W(110)", "work_function_eV": {"r²SCAN+rVV10": 4.99}}, "Al₂O₃": {"is": "amorphous Al₂O₃ with 7.2 OH per nm²", "note": "This is one patch of 1.1 nm² of one glass, whose sites differ from each other and from other patches'.", "slab's_band_edges_from_the_vacuum_eV": {"r²SCAN+rVV10": {"highest_filled": -6.72, "lowest_empty": -2.14}, "HSE06-D3(BJ)": {"highest_filled": -7.6, "lowest_empty": -1.92}}}}, "precursor_on_the_clean_surfaces": {"W(110)": {"cell": "1.13 nm², 64 atoms before the gas, 3×3 k-points and 540 eV", "doubts": ["Some of these results are doubtful; see the notes after them."], "whole_molecule": {"held_by": "4 bonds between its W and the face's W, 3 bonds between its O and the face's W and 3 bonds between its Cl and the face's W", "shortest_distances_Å": {"its W to the face's W": 2.63, "its O to the face's W": 2.06, "its Cl to the face's W": 2.44}, "its_most_stretched_bond": "W–O, by 25%", "bader_charge_of_the_bound_molecule_e": -1.97, "binding_energy_eV": {"r²SCAN+rVV10": -5.27, "rev-vdW-DF2": -4.69, "optB88-vdW": -4.59, "spread": "0.68 eV (13%)"}, "vibrations": "calculated", "desorption": {"log10_prefactor_per_second_at_400_C": 17.9, "log10_rate_constant_per_second": {"r²SCAN+rVV10": [-31.8, -20.7, -13.7], "rev-vdW-DF2": [-26.1, -16.3, -10.1], "optB88-vdW": [-25.1, -15.5, -9.5], "spread": [6.7, 5.2, 4.2]}}}, "fastest_reaction_by_r²SCAN+rVV10_at_400_C": {"equation": "WOCl₄ → WOCl* + Cl* + Cl* + Cl*, in which further bonds part too", "doubts": ["Some of these results are doubtful; see the notes after them."], "sort": "scission of its W–Cl bond", "bader_charge_of_the_gas's_atoms_at_its_end_e": -2.78, "reaction_energy_eV": {"r²SCAN+rVV10": -7.42, "rev-vdW-DF2": -6.68, "optB88-vdW": -6.51, "spread": "0.91 eV (12%)"}, "vibrations": "calculated", "notes_on_the_results": {"doubts": ["No barrier was found on the path to its product, so its rate is an upper limit.", "Bonds other than its own changed too, and the energies include that.", "Its reaction energy is that of a lower form of the product, to which no way was calculated."]}}, "other_reactions": [{"equation": "WOCl₄ → WCl₄* + O*", "r²SCAN+rVV10": {"reaction_energy_eV": -6.4}, "notes_on_the_results": {"doubts": ["No path was found."]}}], "notes_on_the_results": {"doubts": ["The bound molecule has a bond far longer than in the gas (W–O, by 25%), so it's only loosely called whole."]}}, "Al₂O₃": {"cell": "1.11 nm², 111 atoms before the gas, 1×1 k-points and 540 eV", "doubts": ["Some of these results are doubtful; see the notes after them."], "whole_molecule": {"held_by": "1 bond between its W and the face's O, 2 hydrogen bonds between its Cl and the face's H and 1 hydrogen bond between its O and the face's H", "shortest_distances_Å": {"its W to the face's O": 2.02, "its Cl to the face's H": 2.09, "its O to the face's H": 2.17}, "its_most_stretched_bond": "W–Cl, by 12%", "bader_charge_of_the_bound_molecule_e": -0.21, "binding_energy_eV": {"r²SCAN+rVV10": -1.79, "rev-vdW-DF2": -1.46, "optB88-vdW": -1.69, "HSE06-D3(BJ)": -1.96, "ωB97M-V": -1.88, "spread": "0.50 eV (28%)"}, "vibrations": "calculated", "desorption": {"log10_prefactor_per_second_at_400_C": 17.8, "log10_rate_constant_per_second": {"r²SCAN+rVV10": [2.3, 5.7, 7.9], "rev-vdW-DF2": [5.4, 8.2, 9.9], "optB88-vdW": [3.2, 6.5, 8.5], "HSE06-D3(BJ)": [0.6, 4.5, 6.9], "ωB97M-V": [1.3, 5.0, 7.3], "spread": [4.8, 3.7, 3.0]}}}, "fastest_reaction_by_r²SCAN+rVV10_at_400_C": {"equation": "O–H* + WOCl₄ → O–WOCl₃* + HCl", "sort": "exchange of its Cl with the face's O–H", "lengths_at_its_top_Å": {"O–H, parting": 1.26, "H–Cl, forming": 1.52, "W–O, forming": 1.88}, "reaction_energy_with_the_by_product_in_the_gas_eV": {"r²SCAN+rVV10": -1.25, "rev-vdW-DF2": -1.05, "optB88-vdW": -1.2, "HSE06-D3(BJ)": -1.44, "ωB97M-V": -1.41, "spread": "0.39 eV (31%)"}, "desorption_barrier_of_the_by_product_eV": {"r²SCAN+rVV10": 0.52, "rev-vdW-DF2": 0.43, "optB88-vdW": 0.53, "HSE06-D3(BJ)": 0.53, "ωB97M-V": 0.55, "spread": "0.12 eV (23%)"}, "vibrations": "calculated", "log10_prefactor_per_second_at_400_C": 13.4}, "other_reactions": [{"equation": "WOCl₄ → WOCl₃* + Cl*, with one of the face's O pulled off it and onto the W in the product's settled form", "doubts": ["Some of these results are doubtful; see the notes after them."], "r²SCAN+rVV10": {"reaction_energy_eV": -2.26}, "notes_on_the_results": {"doubts": ["At 400 °C its product mostly falls back.", "Its reaction energy is that of a lower form of the product, to which no way was calculated."]}}], "notes_on_the_results": {"doubts": ["One of the face's protons moved to, or well towards, another atom under the bound molecule. The binding includes that, and no barrier to it was searched for."]}}}, "inhibitor_on_the_clean_surfaces": {"W(110)": {"cell": "1.13 nm², 64 atoms before the gas, 3×3 k-points and 510 eV", "whole_molecule": {"held_by": "1 bond between its N and the face's W", "shortest_distances_Å": {"its N to the face's W": 2.41}, "its_most_stretched_bond": "Si–N, by 6%", "bader_charge_of_the_bound_molecule_e": -0.08, "binding_energy_eV": {"r²SCAN+rVV10": -1.38, "rev-vdW-DF2": -1.11, "optB88-vdW": -1.14, "spread": "0.27 eV (20%)"}, "vibrations": "calculated", "desorption": {"log10_prefactor_per_second_at_400_C": 18.8, "log10_rate_constant_per_second": {"r²SCAN+rVV10": [6.2, 9.0, 10.8], "rev-vdW-DF2": [8.8, 11.1, 12.5], "optB88-vdW": [8.6, 10.9, 12.3], "spread": [2.6, 2.1, 1.7]}}}, "fastest_reaction_by_r²SCAN+rVV10_at_400_C": {"equation": "SiMe₃(NMe₂) → C₅H₁₄NSi* + H*, by C–H scission", "doubts": ["Some of these results are doubtful; see the notes after them."], "sort": "scission of one of its C–H bonds", "lengths_at_its_top_Å": {"C–H, parting": 1.39}, "bader_charge_of_the_gas's_atoms_at_its_end_e": -1.13, "reaction_energy_eV": {"r²SCAN+rVV10": -2.61, "rev-vdW-DF2": -2.16, "optB88-vdW": -2.03, "spread": "0.58 eV (22%)"}, "vibrations": "calculated", "log10_prefactor_per_second_at_400_C": 12.1, "notes_on_the_results": {"doubts": ["By r²SCAN+rVV10 at 400 °C its H could return within a second, so its rate holds only if that H is carried off.", "Its reaction energy is that of a lower form of the product, to which no way was calculated."]}}, "other_reactions": [{"equation": "SiMe₃(NMe₂) → SiMe₃* + NMe₂*", "doubts": ["Some of these results are doubtful; see the notes after them."], "r²SCAN+rVV10": {"reaction_energy_eV": -2.57}, "notes_on_the_results": {"doubts": ["No path was found.", "On its path the molecule comes near its periodic image, so the values include that contact."]}}]}, "Al₂O₃": {"cell": "1.11 nm², 111 atoms before the gas, 1×1 k-points and 540 eV", "whole_molecule": {"held_by": "1 bond between its N and the face's Al", "shortest_distances_Å": {"its N to the face's Al": 2.11}, "its_most_stretched_bond": "Si–N, by 6%", "bader_charge_of_the_bound_molecule_e": 0.01, "binding_energy_eV": {"r²SCAN+rVV10": -1.18, "rev-vdW-DF2": -1.04, "optB88-vdW": -1.27, "HSE06-D3(BJ)": -1.15, "ωB97M-V": -1.3, "spread": "0.26 eV (22%)"}, "vibrations": "calculated", "desorption": {"log10_prefactor_per_second_at_400_C": 19.9, "log10_rate_constant_per_second": {"r²SCAN+rVV10": [10.2, 12.4, "at once"], "rev-vdW-DF2": [11.6, "at once", "at once"], "optB88-vdW": [9.4, 11.7, 13.2], "HSE06-D3(BJ)": [10.5, 12.6, "at once"], "ωB97M-V": [9.1, 11.5, 13.0], "spread": [2.5, null, null]}}}, "fastest_reaction_by_r²SCAN+rVV10_at_400_C": {"equation": "O–H* + SiMe₃(NMe₂) → O–SiMe₃* + HNMe₂", "doubts": ["Some of these results are doubtful; see the notes after them."], "sort": "exchange of its NMe₂ with the face's O–H", "lengths_at_its_top_Å": {"O–H, parting": 1.99, "H–N, forming": 1.04, "Si–O, forming": 2.71}, "reaction_energy_with_the_by_product_in_the_gas_eV": {"r²SCAN+rVV10": -1.04, "rev-vdW-DF2": -0.95, "optB88-vdW": -1.1, "HSE06-D3(BJ)": -1.12, "ωB97M-V": -1.07, "spread": "0.17 eV (16%)"}, "desorption_barrier_of_the_by_product_eV": {"r²SCAN+rVV10": 0.86, "rev-vdW-DF2": 0.82, "optB88-vdW": 0.94, "HSE06-D3(BJ)": 0.86, "ωB97M-V": 0.81, "spread": "0.13 eV (15%)"}, "vibrations": "calculated", "log10_prefactor_per_second_at_400_C": 13.1, "notes_on_the_results": {"doubts": ["Its saddle is very loose, or another motion's."]}}, "other_reactions": [{"equation": "SiMe₃(NMe₂) → SiMe₃* + NMe₂*", "r²SCAN+rVV10": {"reaction_energy_eV": 0.02}, "notes_on_the_results": {"doubts": ["At 400 °C its product mostly falls back."]}}]}}, "inhibitor_layers": {"W(110)": {"form": "a layer of SiC₅H₁₄N from SiMe₃(NMe₂), held by C–W and N–W bonds (SiMe₃(NMe₂) → SiC₅H₁₄N* + ½ H₂)", "molecules_in_the_cell": 3, "molecules_per_nm2": 2.0, "height_Å": 5.4, "bonds_to_the_face": {"Si–W": {"for_each_molecule": 0.3, "mean_Å": 3.18}, "C–W": {"for_each_molecule": 2.3, "mean_Å": 2.36}, "N–W": {"for_each_molecule": 1.0, "mean_Å": 2.4}}, "share_of_the_face_hidden_from_above": 0.84, "widest_opening_from_above_Å": 1.4, "widest_opening_with_one_missing_Å": 7.0, "energy_of_adding_the_first_eV": {"r²SCAN+rVV10": -1.63, "rev-vdW-DF2": -1.39, "optB88-vdW": -1.34, "spread": "0.29 eV (18%)"}, "loss_by_heat": {"equation": "C₅H₁₄NSi* → CH₂* + C₄H₁₂NSi*", "doubts": ["Only the scission of one of each molecule's Si–C bonds was searched. Its other bonds may part far sooner.", "Some of these results are doubtful; see the notes after them."], "reaction_energy_eV": {"r²SCAN+rVV10": -0.3, "rev-vdW-DF2": -0.24, "optB88-vdW": -0.12, "spread": "0.18 eV (60%)"}, "vibrations": "calculated and estimated", "log10_rate_of_crossing_its_top_per_molecule_per_second": {"r²SCAN+rVV10": [11.0, 11.4, 11.6], "rev-vdW-DF2": [10.9, 11.2, 11.5], "optB88-vdW": [10.2, 10.7, 11.1], "spread": [0.8, 0.7, 0.5]}, "notes_on_the_results": {"doubts": ["By r²SCAN+rVV10 at 400 °C its product mostly falls back, so its rate of crossing is an upper limit on its decomposing by this path.", "In C₅H₁₄NSi* → CH₂* + C₄H₁₂NSi* nothing was followed to the gas. Its products lie where the path ended, which may be far above their lowest places. So the molecule may decompose nearly as fast as it crosses that top."]}}, "loss_by_H₂": {"equation": "C₅H₁₄NSi* + H₂ → SiMe₃(NMe₂) + H*", "doubts": ["Some of these results are doubtful; see the notes after them."], "reaction_energy_with_the_by_product_in_the_gas_eV": {"r²SCAN+rVV10": 0.5, "rev-vdW-DF2": 0.46, "optB88-vdW": 0.57, "spread": "0.11 eV (22%)"}, "vibrations": "calculated", "log10_rate_per_molecule_per_second": {"r²SCAN+rVV10": [-1.5, 1.7, 2.7], "rev-vdW-DF2": [-0.5, 2.0, 2.6], "optB88-vdW": [-0.6, 2.2, 2.9], "spread": [1.0, 0.5, 0.3]}, "notes_on_the_results": {"doubts": ["Its path passes through a minimum at -1.58 eV in r²SCAN+rVV10, and its rate includes the wait there, with another state's vibrations standing in for that minimum's.", "Its saddle is very loose, or another motion's.", "The layer is crowded, in that its weakest molecule gains 0.3 eV less than a lone one in r²SCAN+rVV10. Any one molecule's loss can relieve that, so a fast loss may only thin the layer."]}}}, "Al₂O₃": {"form": "a layer of SiC₃H₉ from SiMe₃(NMe₂), held by Si–O bonds, in place of some of the face's H (SiMe₃(NMe₂) + H* → SiC₃H₉* + C₂H₇N)", "molecules_in_the_cell": 3, "molecules_per_nm2": 2.7, "height_Å": 3.8, "bonds_to_the_face": {"Si–O": {"for_each_molecule": 1.0, "mean_Å": 1.63}}, "share_of_the_face_hidden_from_above": 0.8, "widest_opening_from_above_Å": 3.7, "widest_opening_with_one_missing_Å": 4.5, "face's_protons_left_in_the_cell": {"O–H": 5}, "energy_of_adding_the_first_eV": {"r²SCAN+rVV10": -1.11, "rev-vdW-DF2": -0.98, "optB88-vdW": -1.13, "HSE06-D3(BJ)": -1.21, "ωB97M-V": -1.12, "spread": "0.23 eV (21%)"}, "loss_by_heat": {"equation": "C₃H₉OSi* + H* → C₃H₁₀OSi", "reaction_energy_with_the_by_product_in_the_gas_eV": {"r²SCAN+rVV10": 1.61, "rev-vdW-DF2": 1.56, "optB88-vdW": 1.82, "HSE06-D3(BJ)": 1.65, "ωB97M-V": 1.65, "spread": "0.26 eV (16%)"}, "vibrations": "calculated", "log10_rate_per_molecule_per_second": {"r²SCAN+rVV10": [4.3, 7.5, 9.4], "rev-vdW-DF2": [4.7, 7.9, 9.7], "optB88-vdW": [2.3, 6.0, 8.3], "HSE06-D3(BJ)": [3.9, 7.2, 9.1], "ωB97M-V": [3.8, 7.2, 9.2], "spread": [2.4, 1.9, 1.4]}}, "loss_by_H₂": {"equation": "C₃H₉OSi* + H₂ → C₃H₁₀OSi + H*", "reaction_energy_with_the_by_product_in_the_gas_eV": {"r²SCAN+rVV10": 2.01, "rev-vdW-DF2": 1.84, "optB88-vdW": 2.13, "HSE06-D3(BJ)": 1.99, "ωB97M-V": 2.03, "spread": "0.29 eV (14%)"}, "vibrations": "calculated", "log10_rate_per_molecule_per_second": {"r²SCAN+rVV10": [-15.1, -11.0, -8.3], "rev-vdW-DF2": [-14.9, -10.7, -8.1], "optB88-vdW": [-15.8, -11.5, -8.7], "HSE06-D3(BJ)": [-14.8, -10.7, -8.1], "ωB97M-V": [-16.5, -12.0, -9.2], "spread": [1.7, 1.3, 1.1]}}}}, "precursor_on_a_full_layer": {"Al₂O₃": {"note": "These take the layer as given, though r²SCAN+rVV10 doesn't show it to stay at 250 or 400 or 550 °C.", "cell": "1.11 nm², with 147 atoms in the slab and its layer, 1×1 k-points and a cutoff of 540 eV", "not_searched": ["The products of scission of its W–Cl bond didn't keep their bonds as DFT relaxed them."], "whole_molecule": {"held_by": "hydrogen bonding of its Cl to the face's H", "shortest_distances_Å": {"its Cl to the face's H": 2.33}, "height_of_its_W_above_the_undisturbed_layer's_highest_heavy_atom_Å": 0.3, "bader_charge_of_the_bound_molecule_e": -0.03, "binding_energy_eV": {"r²SCAN+rVV10": -0.7, "rev-vdW-DF2": -0.57, "optB88-vdW": -0.88, "HSE06-D3(BJ)": -0.88, "spread": "0.31 eV (44%)"}, "vibrations": "estimated", "desorption": {"log10_prefactor_per_second_at_400_C": 16.7, "log10_rate_constant_per_second": {"r²SCAN+rVV10": [11.3, 12.6, "at once"], "rev-vdW-DF2": [12.6, "at once", "at once"], "optB88-vdW": [9.6, 11.2, 12.2], "HSE06-D3(BJ)": [9.6, 11.2, 12.2], "spread": [3.0, null, null]}}}, "fastest_reaction_by_r²SCAN+rVV10_at_400_C": {"equation": "O–H* + WOCl₄ → O–WOCl₃* + HCl", "doubts": ["Some of these results are doubtful; see the notes after them."], "sort": "exchange of its Cl with the face's O–H", "lengths_at_its_top_Å": {"O–H, parting": 1.46, "H–Cl, forming": 1.41, "W–O, forming": 1.9}, "reaction_energy_with_the_by_product_in_the_gas_eV": {"r²SCAN+rVV10": 0.37, "rev-vdW-DF2": 0.48, "optB88-vdW": 0.18, "HSE06-D3(BJ)": 0.15, "spread": "0.33 eV (89%)"}, "desorption_barrier_of_the_by_product_eV": "The products lie under 0.1 eV higher apart than where the path ended, which may be a strained state.", "vibrations": "calculated and from the clean face and estimated", "log10_prefactor_per_second_at_400_C": 11.9, "notes_on_the_results": {"doubts": ["Other bonds changed too, or an inhibitor was pushed up, and the energies include that."]}}, "other_reactions": [{"equation": "O–[C₃H₉Si]* + WOCl₄ → O–WCl₄(O[C₃H₉Si])*, where the inhibitor's group is in square brackets"}]}}, "precursor_on_a_layer_with_one_molecule_missing": {"W(110)": {"note": "These take the layer as given, though r²SCAN+rVV10 doesn't show it to stay at 250 or 400 or 550 °C.", "cell": "1.48 nm², with 126 atoms in the slab and its layer, 2×2 k-points and a cutoff of 540 eV", "not_searched": ["No further reaction was searched, since in the learned potential the precursor reacts freely with the face itself."], "whole_molecule": {"held_by": "bonding of its W to the face's W, bonding of its O to the face's W and bonding of its Cl to the face's W", "shortest_distances_Å": {"its O to the face's W": 2.01, "its W to the face's W": 2.58}, "height_of_its_W_above_the_undisturbed_layer's_highest_heavy_atom_Å": -2.6, "bader_charge_of_the_bound_molecule_e": -2.3, "binding_energy_eV": {"r²SCAN+rVV10": -4.8, "rev-vdW-DF2": -4.17, "optB88-vdW": -4.18, "spread": "0.63 eV (13%)"}, "vibrations": "estimated", "desorption": {"log10_prefactor_per_second_at_400_C": 17.7, "log10_rate_constant_per_second": {"r²SCAN+rVV10": [-27.3, -17.2, -10.9], "rev-vdW-DF2": [-21.3, -12.5, -7.1], "optB88-vdW": [-21.4, -12.6, -7.1], "spread": [6.0, 4.7, 3.8]}}}, "fastest_reaction_by_r²SCAN+rVV10_at_400_C": {"equation": "WOCl₄ → WOCl₃* + Cl*", "doubts": ["Some of these results are doubtful; see the notes after them."], "sort": "scission of its W–Cl bond", "reaction_energy_eV": {"r²SCAN+rVV10": -6.69, "rev-vdW-DF2": -6.09, "optB88-vdW": -6.12, "spread": "0.60 eV (9%)"}, "vibrations": "from the clean face and estimated", "notes_on_the_results": {"doubts": ["No barrier was found on the path to its product, so its rate is an upper limit.", "That nothing hinders its way from the gas is the learned potential's finding alone."]}}, "other_reactions": [{"equation": "WOCl₄ → its products* (W–Cl parted)", "doubts": ["Some of these results are doubtful; see the notes after them."], "r²SCAN+rVV10": {"reaction_energy_eV": -6.1}, "notes_on_the_results": {"doubts": ["No barrier was found.", "That nothing hinders its way from the gas is the learned potential's finding alone."]}}]}, "Al₂O₃": {"note": "These take the layer as given, though r²SCAN+rVV10 doesn't show it to stay at 250 or 400 or 550 °C.", "cell": "1.11 nm², with 135 atoms in the slab and its layer, 1×1 k-points and a cutoff of 540 eV", "doubts": ["Some of these results are doubtful; see the notes after them."], "not_searched": ["The products of scission of its W–Cl bond didn't keep their bonds as DFT relaxed them."], "whole_molecule": {"held_by": "bonding of its W to the face's O and hydrogen bonding of its Cl to the face's H", "shortest_distances_Å": {"its Cl to the face's H": 2.39, "its W to the face's O": 2.08}, "height_of_its_W_above_the_undisturbed_layer's_highest_heavy_atom_Å": -1.6, "bader_charge_of_the_bound_molecule_e": -0.21, "binding_energy_eV": {"r²SCAN+rVV10": -1.34, "rev-vdW-DF2": -1.12, "optB88-vdW": -1.45, "HSE06-D3(BJ)": -1.53, "ωB97M-V": -1.44, "spread": "0.41 eV (31%)"}, "vibrations": "estimated", "desorption": {"log10_prefactor_per_second_at_400_C": 17.7, "log10_rate_constant_per_second": {"r²SCAN+rVV10": [4.8, 7.7, 9.5], "rev-vdW-DF2": [7.0, 9.4, 10.9], "optB88-vdW": [3.8, 6.9, 8.9], "HSE06-D3(BJ)": [3.0, 6.3, 8.4], "ωB97M-V": [3.9, 7.0, 8.9], "spread": [4.0, 3.1, 2.5]}}}, "fastest_reaction_by_r²SCAN+rVV10_at_400_C": {"equation": "O–H* + WOCl₄ → O–WOCl₃* + HCl", "sort": "exchange of its Cl with the face's O–H", "lengths_at_its_top_Å": {"O–H, parting": 1.32, "H–Cl, forming": 1.49, "W–O, forming": 1.9}, "reaction_energy_with_the_by_product_in_the_gas_eV": {"r²SCAN+rVV10": -1.2, "rev-vdW-DF2": -1.11, "optB88-vdW": -1.34, "HSE06-D3(BJ)": -1.48, "ωB97M-V": -1.37, "spread": "0.37 eV (31%)"}, "desorption_barrier_of_the_by_product_eV": {"r²SCAN+rVV10": 0.23, "rev-vdW-DF2": 0.21, "optB88-vdW": 0.27, "HSE06-D3(BJ)": 0.25, "ωB97M-V": 0.24, "spread": "0.06 eV (26%)"}, "vibrations": "calculated and from the clean face and estimated", "log10_prefactor_per_second_at_400_C": 13.2}, "other_reactions": [{"equation": "O–[C₃H₉Si]* + WOCl₄ → O–WOCl₃* + [C₃H₉Si]Cl, where the inhibitor's group is in square brackets", "r²SCAN+rVV10": {"reaction_energy_with_the_by_product_in_the_gas_eV": -0.79}}], "notes_on_the_results": {"doubts": ["D3's coefficients for W switch near these structures, by a step of about 0.09 eV for each such atom, so HSE06-D3(BJ)'s values are less sure."]}}}, "comparison": {"about": "These are calculated steps on ideal slabs, and no forecast of whether or where a film grows, even where the methods agree. A rule that we built on such steps called 22 of 50 published cases of selective deposition rightly (44%), where always saying “no selectivity” gets 25. What follows comes from the same states as the rates above. The precursor's uptake is how often an empty site gains it for at least a second. Where the bound molecule stays that long, every collision is assumed to count, less any that a calculated saddle before that state turns back. Otherwise it's the collisions times the chance of its likeliest reaction that leaves its central atom there. It has a range where a product can fall back or carry that atom off, or where the whole molecule, if it ignored its neighbours, would fill most sites but leaves within a second, as the further step that uses that state up takes a second or no time. Where r²SCAN+rVV10 has a by-product leave within that second, its calculated exit is the further step, and gives no range. By our own criterion the inhibitor stays where a lone molecule takes the layer's form within 100 s at 100 Pa, and then can't return to the gas within a second. A form that loses an H to a metal, or an acidic one to a bare metallic nitride's N or a metal's adsorbed O (whose hop to the metal is assumed), stays instead unless it's over 0.2 eV uphill in free energy, with that H adsorbed or gone as H₂ at 0.1 Pa, and always where we lack the H's energy. The layer is then taken to be complete, unless heat removes one of its molecules, or takes one over the top of a scission on a metal (other than a β hydrogen's), within a second, which may only thin it, and the precursor then has no rate. Nor has it where a form that wouldn't last crosses such a top, or loses one of two fragments other than H, sooner than it returns to the gas. Otherwise, where no form stays the surface is taken to be clean, though a few molecules may still break there, and where only another form does, whose layer wasn't calculated, the precursor has no rate. A layer is full by our own cut-off on what a further molecule gains, and a missing molecule's site is as it was before the inhibitor came. Further bonds, cross-links and reactions of a molecule's leftover ligands are left out, and only a few sorts of loss were searched. A form that has given off a by-product is assumed not to return, though on a hydroxylated oxide it might, by taking a neighbouring OH's proton.", "the_inhibitor's_fate": {"W(110)": {"note": "These leave out a possible way of decomposing, which wasn't searched.", "r²SCAN+rVV10": ["thins or decomposes", "thins or decomposes", "thins or decomposes"], "rev-vdW-DF2": ["thins or decomposes", "thins or decomposes", "thins or decomposes"], "optB88-vdW": ["thins or decomposes", "thins or decomposes", "thins or decomposes"]}, "Al₂O₃": {"r²SCAN+rVV10": ["thins or decomposes", "thins or decomposes", "thins or decomposes"], "rev-vdW-DF2": ["thins or decomposes", "thins or decomposes", "thins or decomposes"], "optB88-vdW": ["thins or decomposes", "thins or decomposes", "thins or decomposes"], "HSE06-D3(BJ)": ["thins or decomposes", "thins or decomposes", "thins or decomposes"], "ωB97M-V": ["thins or decomposes", "thins or decomposes", "thins or decomposes"]}}, "log10_of_the_precursor's_uptake_on_W(110)_over_that_on_Al₂O₃": {"without the inhibitor": {"r²SCAN+rVV10": [0.0, 0.0, 0.0], "rev-vdW-DF2": [0.0, 0.0, 0.0], "optB88-vdW": [0.0, 0.0, 0.0], "spread": [0.0, 0.0, 0.0]}}, "at_400_C": {"the inhibitor": "By r²SCAN+rVV10, on W(110) the inhibitor thins or decomposes, and on Al₂O₃ it thins or decomposes. On W(110) the layer's form lasts only if the H that it loses is carried off. On W(110) heat breaks up a better-held molecule of the layer in very roughly 10^-11 s (C₅H₁₄NSi* → CH₂* + C₄H₁₂NSi*, -0.3 eV), though its fragments may rejoin. What that leaves can differ from the calculated gap. On W(110) H₂ removes a better-held molecule of the layer in very roughly 10^-2 s (C₅H₁₄NSi* + H₂ → SiMe₃(NMe₂) + H*, +0.5 eV), which may only thin it, as it's crowded. What that leaves can differ from the calculated gap. On Al₂O₃ heat removes a better-held molecule of the layer in about 10^-8 s (C₃H₉OSi* + H* → C₃H₁₀OSi, +1.6 eV). What that leaves can differ from the calculated gap.", "without the inhibitor": "By r²SCAN+rVV10, on W(110) the precursor binds by 5.3 eV and stays, and is assumed to be taken up at every collision, which is an upper limit, as any barrier on its way in is left out. On W(110) its bound state already has a bond far longer than in the gas, and so is partly reacted. On Al₂O₃ the precursor is taken up by reacting (O–H* + WOCl₄ → O–WOCl₃* + HCl), at about 10^4 s⁻¹. Its calculated uptake is within tenfold on the two by all 3 methods. It's over 1 s⁻¹ on both by all 3 methods."}}, "run_times": {"about": "Measured hours of all the calculations that this pair draws on, most of which other records share. A card is a GPU.", "programs": ["dft", "dft", "PET-MAD-S 1.6.0", "simple-dftd3 1.7"], "r²SCAN+rVV10": {"core_hours": 1805.51}, "rev-vdW-DF2": {"core_hours": 163.63}, "optB88-vdW": {"core_hours": 122.42}, "HSE06-D3(BJ)": {"core_hours": 48.52, "card_hours": 0.12}, "ωB97M-V": {"core_hours": 99.38, "card_hours": 0.19}, "searches, and other runs": {"core_hours": 676.56, "card_hours": 0.32}}}